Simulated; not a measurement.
{"formula": "CuInGeSe4", "space_group": "I-4", "property": "point defect", "of": {"defect": "Mg on In's site"}, "method": {"name": "r²SCAN+rVV10 supercell at one k-point, searched from several starting structures in PBEsol, corrected for its size, and set against HSE06's band edges", "program": "VASP 6.6.1, with our DFT code for the band edges and the permittivity, and pydefect 0.10.1 for the correction", "known_error": "Twenty-four acceptors' levels were 0.26 eV from measured ones on average, and mostly too deep; formation energies were 0.5 eV off for Schottky and Frenkel pairs, nearly all in halides, and a like calculation of neutral oxygen vacancies was 0.8 eV off."}, "notes": ["Charges from +1 to −1 were calculated, in a supercell of 56 atoms whose images lie 11.5 Å apart. There, at one mean-value k-point, away from Γ, VASP relaxed seven defect structures with PBEsol, and then, with r²SCAN+rVV10, the best at each charge that the defect held. A relaxation stops, often at its first step in the second functional, once it is predicted to gain under 4 meV more in the first or 8 meV in the second, and that gain is counted. One that runs out of steps may have up to 50 meV left. The size correction (after Kumagai and Oba) uses a static permittivity of 10.7 to 11.8 by axis.", "Only the nearest neighbours are listed, so longer bonds may be left out.", "The remaining notes are on the crystal's structure and ground state.", "r²SCAN+rVV10 puts Cu's and Ag's filled d levels too high, so such a compound's gap is typically 0.6 to 1.1 eV too narrow, and can close."], "caution": "Some of these results are doubtful; see the notes after them.", "structure": {"cell": {"a": 5.744, "c": 10.655}, "sites": [["Cu", "2a", 0, 0, 0], ["In", "2b", 0, 0, 0.5], ["Ge", "2c", 0, 0.5, 0.25], ["Se", "8g", 0.2372, 0.232, 0.137]], "relaxed_in": "r²SCAN+rVV10", "starting_structure": "a calculated one from the Materials Project"}, "values": {"host_band_gap_eV": 1.74, "stable_charges": [0, -1], "transition_levels": [{"charges": "0/-1", "above_valence_band_eV": 0.07, "below_conduction_band_eV": 1.67, "kind": "shallow acceptor"}], "formation_energy_with_fermi_level_at_valence_band_top_eV": {"0": 1.15, "-1": 1.22}, "formation_energy_with_fermi_level_in_mid_gap_eV": 0.35, "growth_for_these_energies": {"favours_the_defect": "most", "chemical_potentials_from_elements_at_0_K_eV": {"Mg": -3.02, "In": -1.71}, "in_equilibrium_with": ["elemental Se", "solid GeSe₂ from the Materials Project", "solid Cu₃GeSe₄ from OQMD", "solid Mg₂GeSe₄ from the Materials Project"]}}, "ground_state": {"method": "r²SCAN+rVV10", "program": "our DFT code", "energy_above_hull_meV_per_atom": 0, "magnetic_order": "none"}, "notes_on_the_results": {"notes": ["Aligned by the mean electrostatic potential, HSE06's valence-band top lies 0.46 eV below r²SCAN+rVV10's, and its conduction-band bottom 0.23 eV above r²SCAN+rVV10's, whose gap is 1.05 eV with the supercell's settings. Unless it is said below, a deep level stays put while those edges move, so its depth changes by that edge's shift.", "The level (0/−1) is shallow: no deeper state of its hole was found by a search that began in PBEsol, and a hydrogen-like model with a calculated band mass of 0.63 free-electron masses binds it by roughly 0.071 eV.", "At a charge of −1, it has 4 Se at 2.55 Å, where In had 4 Se at 2.60 Å.", "With the Fermi level less than 0.51 eV below the conduction-band bottom its energy is below zero, so it would form until it had pushed the Fermi level back.", "Another form of this crystal is 2 meV per atom lower, so this one may be unstable to a distortion that this supercell can't hold."]}, "run_times": {"this_property": ["Our DFT code, r²SCAN single point, 2 runs (7 atoms): 8 s (4×4×4 k-mesh) and 12 s (245 k-points) on 4 vCPUs (AMD EPYC).", "Our DFT code, r²SCAN single point with band energies, 3 runs (7 atoms): from 7 s (4×4×4 k-mesh, bands at 3 k-points) to 14 s (4×4×4 k-mesh, bands at 62 k-points) on 4 vCPUs (AMD EPYC), summing to 28 s.", "Our DFT code, HSE06 single point with band energies (7 atoms, 5×5×5 k-mesh, bands at 2 k-points): 84 s on 16 vCPUs (AMD EPYC).", "Our DFT code, r²SCAN DFPT Γ-point phonons, permittivity and Born charges with their ground state (7 atoms, 128 k-points, 9×9×9 k-mesh for the density and further k-points of its own for the field's response): 6.8 min on 4 vCPUs (Intel Xeon 6975P-C).", "pydefect, finite-size charge corrections, 6 runs: 2 to 3 s each on 4 vCPUs (AMD EPYC), summing to 13 s.", "Its runs, timed or not, include those on the perfect crystal, and any on an element, but not those behind its hull of competing phases."]}}